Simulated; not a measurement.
{"formula": "Ba2Sr(PO4)2", "space_group": "R-3m", "property": "electric field gradients and quadrupole couplings", "method": {"name": "r²SCAN", "program": "dft", "known_error": "In our tests on 74 crystals, 83 quadrupole couplings of various elements lay typically 10% from the measured ones, and within 25% four times in five, though small ones can be far off."}, "notes": ["The gradients are for atoms at rest. Vzz is the tensor's principal value of largest size. A coupling is the size of eQVzz/h, for the isotope's tabulated quadrupole moment Q (Stone, IAEA, INDC(NDS)-0833, 2021). A site's number counts its element's sites in the structure's order.", "The remaining notes are on the crystal's structure and ground state.", "The gap in r²SCAN is typically 20 to 30% too narrow, by our tests."], "values": {"sites": {"Ba": {"Vzz_1e21_V_per_m2": -5.94, "asymmetry": 0.0, "isotope": "137Ba", "quadrupole_coupling_size_MHz": 33.9, "highest_NQR_line_MHz": 17.0}, "Sr": {"Vzz_1e21_V_per_m2": -8.54, "asymmetry": 0.0, "isotope": "87Sr", "quadrupole_coupling_size_MHz": 63.0, "highest_NQR_line_MHz": 10.5}, "P": {"Vzz_1e21_V_per_m2": -1.03, "asymmetry": 0.0}, "O1": {"Vzz_1e21_V_per_m2": 7.74, "asymmetry": 0.0, "Vzz_axis": "along c (towards a neighbouring P)", "isotope": "17O", "quadrupole_coupling_size_MHz": 4.79, "highest_NQR_line_MHz": 1.44}, "O2": {"Vzz_1e21_V_per_m2": 7.84, "asymmetry": 0.19, "Vzz_axis": "towards a neighbouring P", "isotope": "17O", "quadrupole_coupling_size_MHz": 4.85, "highest_NQR_line_MHz": 1.44}}}, "structure": {"cell": {"a": 5.547, "c": 20.773}, "sites": [["Ba", "6c", 0, 0, 0.2072], ["Sr", "3a", 0, 0, 0], ["P", "6c", 0, 0, 0.4035], ["O", "6c", 0, 0, 0.33], ["O", "18h", 0.1521, 0.8479, 0.5712]], "relaxed_in": "r²SCAN", "starting_structure": "a calculated one from the Materials Project"}, "ground_state": {"method": "r²SCAN", "program": "dft", "energy_above_hull_meV_per_atom": 9, "magnetic_order": "none"}, "notes_on_the_results": {"notes": ["By Löwdin's projections, O1's p orbital along the axis of Vzz holds 1.55 electrons, and the two across it 1.77 each on average; O2's p orbital along the axis of Vzz holds 1.55 electrons, and the two across it 1.76 each on average. These counts move charge from anions to cations, so they compare only between sites with like neighbours, and to about 0.03 electron. In our tests such counts followed large changes of a gradient, but not always those of about 10%."]}, "run_times": {"this_property": ["r²SCAN single point with electric field gradients (13 atoms, 245 k-points): 11 s on 4 vCPUs (AMD EPYC).", "r²SCAN single point (13 atoms, 245 k-points): 18 s on 4 vCPUs (AMD EPYC).", "Together these used 1.9 vCPU-minutes."]}}